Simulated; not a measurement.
{"what": "The least recoil energy that knocks O off a surface, as in sputtering and in the ion step of plasma atomic layer etching", "surface": "bare anatase TiO₂(101)", "kick": "It's given to the O atom, 50° from the outward normal, towards one azimuth that was drawn at random from those with no atom straight ahead.", "series": "Other records change the material, its ending, the modifier, its coverage, the kicked atoms or the angle.", "method": "Born–Oppenheimer molecular dynamics in plane-wave PAW DFT, with r²SCAN in VASP, a cutoff of 400 eV and no dipole correction. It has Γ alone, Gaussian smearing of 0.08 eV, whose free energy it follows, and the PAW files O and Ti_pv.", "search": "The kicked atoms are given one common velocity, and the rest start still, at 0 K. Velocity Verlet moves them on VASP's forces, with no thermostat and a time step that keeps each move under about 0.1 Å. As bonds stretch, the electrons are solved again from spin-polarised starts, and a lower state is taken. A trial near the threshold then goes back to about where that state became the lower. The energy that it still gains is added to the outward motion of the kicked atoms and their ligands. A trial ends once the leading atom has turned back, or has come clear, with whatever it carries, by 2.5 Å more than the covalent radii's sum and at least 4 Å, or by 0.8 Å less once it's over the whole slab and pulled by under 0.2 eV/Å. One that does neither in 1.6 ps or 700 steps, or that nears the slab's next image, counts as not leaving. One that is clear counts as leaving if it has energy to spare. That is its kinetic energy along the normal, less the binding that remains and the numerical drift of the total energy, of which a hot molecule, or one with atoms that weren't kicked, is charged only its rise's share. The binding comes from the slab and the fragment calculated apart, each neutral and as it stands. Kicks are tried until one that takes it off and one that doesn't lie within 6%. That assumes that a stronger kick never does less, which can fail where the atom runs into others or can take them with it.", "limits": "This is one site and one direction, and counts only the first flight. What leaves is taken to be neutral, and the electrons stay in their lowest state that was found. Their total spin is free to change, which a real flight may be too quick for, and would then cost more. There are no vibrations, which would spread the threshold, and no spin–orbit coupling, which would lower it for a heavy open-shell atom. It isn't the ion energy at which sputtering begins, since an ion passes on only part of its energy, and that has to be turned outwards.", "check_against_measurements": "Three thresholds in r²SCAN were checked against electron-beam damage. A threshold's largest part is the energy to free an atom, which was checked by 24 elements' cohesive energies, without zero-point or spin–orbit terms. In r²SCAN those are a mean of 0.36 eV (6%) off, and the differences between elements 0.51 eV (25%), of which 94% have the right sign. The three thresholds meet the marks that were set beforehand, and those differences miss theirs, of 20%. Neither check has a surface of this sort, so it's unchecked.", "slab": "Ti₄₈O₉₆, over 116 Å². The slab was cut from the bulk crystal, with 4 corrugated layers, of which the lowest is held. Its back is bare and relaxed. Its lattice is r²SCAN+rVV10's, from our DFT code. Its free atoms were relaxed in r²SCAN in VASP, to a largest force of 0.03 eV/Å.", "threshold_in_r²SCAN": {"no_threshold": "The search was stopped unfinished, for want of computing time. A kick of 14.67 eV took the O off, as O. The threshold may be much lower."}, "doubts": ["Some of these results are doubtful; see the notes after them."], "the_kicked_atoms": {"about": "In r²SCAN, before the kick. Bonds are judged by distance, up to 1.25 times the covalent radii's sum, but none is counted between a compound's cations, and only one for an H on a non-metal. Bader's charges scatter by about 0.1 e between like atoms.", "kicked_mass_Da": 16.0, "depth_of_the_O_under_the_highest_atom_Å": 0.0, "bonds_to_the_rest_Å": {"O–Ti": [1.83, 1.85]}, "Bader_charges_e": {"the_kicked_O": -1.0, "mean_of_the_atoms_that_hold_it": {"Ti": 2.24}}, "the_slab's_gap_on_these_k_points_eV": 2.86}, "frozen_removal_energy": {"about": "The energy to take the kicked atoms far away with every atom frozen, theirs and the slab's, as single points on the r²SCAN structure. The slab and the free atoms are each neutral, and each the lowest that a few starting spins led to. The other methods start from r²SCAN's electronic states, and only rVV10 has long-range dispersion. Nothing relaxes, so it's more than a desorption energy.", "eV": {"r²SCAN": 8.51, "r²SCAN+rVV10": 8.6, "PBEsol": 8.99, "RPBE": 8.06, "HSE06": 8.02}, "the_methods": "agree that it costs energy", "spread_eV": 0.97, "spread_%_of_r²SCAN's": 11.4, "moments_in_r²SCAN_μB": {"free O": 2, "the slab that is left": 0.02}}, "trials_in_r²SCAN": [{"kick_eV": 14.67, "outcome": "O leaves", "after_fs": 70, "steps_calculated": 72, "highest_rise_Å": 2.82, "kinetic_energy_along_the_normal_eV": 0.43, "binding_that_remains_eV": 0.15, "spare_eV": 0.16, "gained_by_changes_of_spin_state_eV": 0.06, "drift_of_the_total_energy_%_of_the_kick": 0.8}, {"kick_eV": 16.22, "outcome": "O leaves", "after_fs": 58, "steps_calculated": 67, "highest_rise_Å": 2.97, "kinetic_energy_along_the_normal_eV": 1.08, "binding_that_remains_eV": 0.14, "spare_eV": 0.83, "gained_by_changes_of_spin_state_eV": 0.07, "drift_of_the_total_energy_%_of_the_kick": 0.6}, {"kick_eV": 19.0, "outcome": "O leaves", "after_fs": 47, "steps_calculated": 62, "highest_rise_Å": 3.03, "kinetic_energy_along_the_normal_eV": 2.31, "binding_that_remains_eV": 0.16, "spare_eV": 2.05, "gained_by_changes_of_spin_state_eV": 0.04, "drift_of_the_total_energy_%_of_the_kick": 0.5}], "the_slowest_flight_that_left": {"about": "In r²SCAN, after the kick of 14.67 eV. The rise, the kinetic energy and the pull are along the normal, for the centre of mass of the kicked atoms with any ligands that hung on them, less any that have broken away. Their moment is that within the PAW spheres, which hold only part of it.", "columns": ["fs", "rise_Å", "kinetic_energy_eV", "the_cell's_potential_energy_eV", "pull_back_eV_per_Å", "moment_μB"], "rows": [[6.33, 0.51, 4.17, 3.14, 5.51, 0.0], [14.74, 1.01, 2.31, 6.41, 1.96, 0.86], [25.3, 1.51, 1.5, 7.58, 1.41, 1.05], [38.66, 2.0, 0.86, 8.11, 1.1, 1.17], [56.99, 2.51, 0.49, 8.27, 0.34, 1.35]], "hardest_pull_eV_per_Å": 5.51, "at_a_rise_of_Å": 0.51, "as_O_comes_clear": {"angle_from_the_normal_deg": 74, "kinetic_energy_of_its_sideways_motion_eV": 4.92, "kinetic_energy_of_the_slab_eV": 1.23, "largest_move_of_an_atom_of_the_slab_Å": 0.44}}, "tests_of_the_method": {"The frozen removal energy in r²SCAN on a shifted 2×2 mesh": {"eV": 8.51, "difference_eV": 0.0, "difference_%": 0.0}}, "structure": {"about": "In Å, with atoms counted from 0.", "cell": [[11.325, 0.0, 0.0], [0.0, 10.247, 0.0], [0.0, 0.0, 26.8]], "symbols": ["O", "O", "O", "O", "O", "O", "Ti", "Ti", "Ti", "Ti", "Ti", "Ti", "O", "O", "O", "O", "O", "O", "O", "O", "O", "O", "O", "O", "Ti", "Ti", "Ti", "Ti", "Ti", "Ti", "O", "O", "O", "O", "O", "O", "O", "O", "O", "O", "O", "O", "Ti", "Ti", "Ti", "Ti", "Ti", "Ti", "O", "O", "O", "O", "O", "O", "O", "O", "O", "O", "O", "O", "Ti", "Ti", "Ti", "Ti", "Ti", "Ti", "O", "O", "O", "O", "O", "O", "O", "O", "O", "O", "O", "O", "Ti", "Ti", "Ti", "Ti", "Ti", "Ti", "O", "O", "O", "O", "O", "O", "O", "O", "O", "O", "O", "O", "Ti", "Ti", "Ti", "Ti", "Ti", "Ti", "O", "O", "O", "O", "O", "O", "O", "O", "O", "O", "O", "O", "Ti", "Ti", "Ti", "Ti", "Ti", "Ti", "O", "O", "O", "O", "O", "O", "O", "O", "O", "O", "O", "O", "Ti", "Ti", "Ti", "Ti", "Ti", "Ti", "O", "O", "O", "O", "O", "O"], "positions": [[11.323, 1.525, 2.0], [3.773, 1.525, 2.0], [1.886, 6.649, 2.0], [7.548, 1.525, 2.0], [5.661, 6.649, 2.0], [9.436, 6.649, 2.0], [11.324, 3.12, 2.878], [3.774, 3.12, 2.878], [1.886, 8.243, 2.878], [7.549, 3.12, 2.878], [5.661, 8.243, 2.878], [9.436, 8.243, 2.878], [1.886, 3.627, 2.66], [5.661, 3.627, 2.66], [3.773, 8.751, 2.66], [9.436, 3.627, 2.66], [7.548, 8.751, 2.66], [11.323, 8.751, 2.66], [11.324, 5.083, 3.402], [3.773, 5.083, 3.402], [1.886, 10.207, 3.402], [7.548, 5.083, 3.402], [5.661, 10.207, 3.402], [9.436, 10.207, 3.402], [11.323, 0.345, 3.408], [3.773, 0.345, 3.408], [1.885, 5.469, 3.408], [7.548, 0.345, 3.408], [5.66, 5.469, 3.408], [9.435, 5.469, 3.408], [11.324, 2.171, 4.378], [3.774, 2.171, 4.378], [1.886, 7.295, 4.378], [7.549, 2.171, 4.378], [5.661, 7.295, 4.378], [9.436, 7.295, 4.378], [1.881, 5.029, 5.464], [5.66, 5.03, 5.463], [3.78, 10.153, 5.464], [9.44, 5.029, 5.464], [7.544, 10.153, 5.465], [-0.002, 10.154, 5.463], [-0.001, 1.655, 6.327], [3.775, 1.651, 6.326], [1.885, 6.774, 6.326], [7.548, 1.65, 6.327], [5.661, 6.779, 6.327], [9.437, 6.775, 6.327], [1.887, 2.059, 6.387], [5.661, 2.061, 6.384], [3.772, 7.182, 6.388], [9.435, 2.058, 6.389], [7.55, 7.183, 6.387], [-0.002, 7.184, 6.385], [-0.001, 3.554, 6.966], [3.774, 3.556, 6.968], [1.886, 8.68, 6.966], [7.549, 3.556, 6.966], [5.661, 8.677, 6.968], [9.436, 8.679, 6.968], [1.887, 3.938, 7.027], [5.662, 3.941, 7.025], [3.773, 9.062, 7.027], [9.435, 3.938, 7.027], [7.55, 9.061, 7.028], [-0.001, 9.064, 7.025], [0.0, 0.598, 7.871], [3.778, 0.6, 7.872], [1.879, 5.723, 7.872], [7.543, 0.599, 7.872], [5.663, 5.722, 7.871], [9.441, 5.723, 7.872], [1.883, 3.515, 9.002], [5.662, 3.513, 9.003], [3.776, 8.639, 9.002], [9.438, 3.515, 9.002], [7.544, 8.639, 9.003], [-0.001, 8.637, 9.003], [-0.002, 0.176, 9.843], [3.774, 0.181, 9.844], [1.885, 5.304, 9.844], [7.547, 0.181, 9.845], [5.662, 5.3, 9.843], [9.437, 5.304, 9.844], [1.887, 0.566, 9.902], [5.66, 0.571, 9.899], [3.772, 5.69, 9.898], [9.435, 0.565, 9.9], [7.55, 5.689, 9.902], [-0.002, 5.695, 9.9], [-0.002, 2.053, 10.492], [3.772, 2.056, 10.502], [1.888, 7.178, 10.503], [7.55, 2.055, 10.502], [5.661, 7.177, 10.493], [9.435, 7.179, 10.501], [1.884, 2.464, 10.551], [5.661, 2.463, 10.554], [3.775, 7.586, 10.55], [9.437, 2.463, 10.55], [7.547, 7.587, 10.551], [-0.002, 7.586, 10.554], [1.876, 4.218, 11.405], [5.661, 4.219, 11.407], [3.783, 9.342, 11.405], [9.445, 4.217, 11.405], [7.539, 9.342, 11.406], [-0.002, 9.343, 11.407], [1.875, 1.974, 12.508], [5.662, 1.973, 12.509], [3.785, 7.096, 12.506], [9.445, 1.973, 12.507], [7.537, 7.097, 12.508], [-0.002, 7.097, 12.509], [1.886, 3.804, 13.46], [5.661, 3.802, 13.461], [3.773, 8.928, 13.456], [9.436, 3.804, 13.458], [7.547, 8.928, 13.459], [-0.002, 8.926, 13.461], [-0.002, 4.202, 13.457], [3.773, 4.196, 13.455], [1.886, 9.321, 13.453], [7.549, 4.197, 13.455], [5.661, 9.326, 13.456], [9.435, 9.32, 13.455], [-0.002, 0.513, 14.256], [3.771, 0.522, 14.245], [1.889, 5.645, 14.247], [7.551, 0.521, 14.247], [5.661, 5.637, 14.256], [9.434, 5.645, 14.246], [1.882, 1.028, 14.026], [5.661, 1.026, 14.026], [3.777, 6.153, 14.025], [9.439, 1.028, 14.025], [7.545, 6.152, 14.026], [-0.002, 6.15, 14.026], [1.875, 2.638, 14.893], [5.663, 2.637, 14.894], [3.784, 7.763, 14.89], [9.446, 2.638, 14.891], [7.536, 7.762, 14.893], [-0.001, 7.761, 14.894]], "held_atoms": [0, 1, 2, 3, 4, 5, 6, 7, 8, 9, 10, 11, 12, 13, 14, 15, 16, 17, 18, 19, 20, 21, 22, 23, 24, 25, 26, 27, 28, 29, 30, 31, 32, 33, 34, 35], "kicked_atoms": [138], "direction_of_the_kick": [0.516, 0.567, 0.643], "moves_of_over_0.2_Å_by_the_end_of_the_trial_at_14.67_eV": {"O 108": [0.06, 0.08, 0.43], "Ti 114": [0.02, 0.2, -0.09], "O 120": [0.02, 0.0, 0.39], "O 127": [-0.01, 0.0, 0.22], "Ti 132": [0.03, -0.26, 0.09], "Ti 134": [0.08, 0.07, 0.19], "O 138": [3.67, 4.41, 2.82]}}, "notes_on_the_results": {"doubts": ["At 13.91 eV: The electrons didn't converge after 69 fs of a trajectory."]}, "run_times": ["r²SCAN relaxation in VASP (144 atoms): 3,205 s on 32 vCPUs (AMD EPYC).", "single point in VASP (r²SCAN), 7 runs (143 to 144 atoms): 202 to 1,961 s each on 32 vCPUs (AMD EPYC, Intel Xeon).", "single points of a free atom or molecule in VASP, in several spin states (r²SCAN) (1 atoms): 37 s on 16 vCPUs (AMD EPYC).", "a leg of a r²SCAN trajectory in VASP, 19 runs (144 atoms): 3,349 to 12,066 s each on 32 vCPUs (AMD EPYC, Intel Xeon).", "single points in VASP (r²SCAN, r²SCAN+rVV10, PBEsol, RPBE), 2 runs (143 to 144 atoms): 353 to 1,201 s each on 32 vCPUs (AMD EPYC).", "single points of a free atom or molecule in VASP, in several spin states (r²SCAN, r²SCAN+rVV10, PBEsol, RPBE) (1 atoms): 45 s on 16 vCPUs (AMD EPYC).", "r²SCAN single point in VASP, with Bader's charges by critic2 (144 atoms): 219 s on 32 vCPUs (Intel Xeon).", "single points in VASP (r²SCAN, HSE06), 2 runs (143 to 144 atoms): 1,520 to 17,457 s each on 32 vCPUs (AMD EPYC).", "single points of a free atom or molecule in VASP, in several spin states (r²SCAN, HSE06) (1 atoms): 55 s on 16 vCPUs (AMD EPYC)."]}